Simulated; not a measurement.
{"formula": "LaPd9Sn2", "space_group": "P4/mmm", "property": "relaxed structure and formation energy", "method": {"name": "r²SCAN", "program": "dft", "known_error": "On alloys and other crystals with few anions or none in our tests, it missed measured formation enthalpies by 0.05 eV per atom and volumes by 1.5% on average. Its competing phases and elements may have used any of our builds. Put on one zero, their energies agreed within 0.13 meV per atom in nine of ten, but about one magnetic run in fifty ended in another state."}, "notes": ["A learned potential took the relaxation's first steps, and DFT finished it. No distortion of lower symmetry was looked for, except any that an order of spins or orbitals brings, so the crystal may be unstable against one.", "The values with spin–orbit coupling rest on a further run, with no atom moved. All the others leave it out.", "The hull is built from a list of measured and predicted phases of these elements, in the same method. Most of those were relaxed by a learned potential and then loosely by DFT, which in a few left the potential's cell as it was.", "In our tests the cohesive energies of 22 transition metals missed by 0.4 eV per atom on average, and a compound carries its elements' errors in proportion.", "The states at the Fermi level are averaged over about 0.1 eV.", "A label such as Pd1 counts that element's sites, in the structure's order.", "The formation energy is relative to double hcp La, fcc Pd (ferromagnetic in r²SCAN, unlike the real metal; the moments lower that metal by about 10 meV per Pd atom) and grey Sn.", "Our list of phases has no other structure of this formula, so none was compared.", "r²SCAN puts grey tin, the reference for Sn, about 0.1 eV per atom too far below white tin, the metal (against the real difference in Mehl et al., arXiv:2010.07168). So a metal's formation energy can be about 0.1 eV too high for each Sn atom, as our fit to measured intermetallics also finds, with a wide scatter. That changes its energy above the hull only where elemental Sn is a competing phase."], "structure": {"cell": {"a": 4.097, "c": 12.068}, "sites": [["La", "1a", 0, 0, 0], ["Pd", "1c", 0.5, 0.5, 0], ["Pd", "2e", 0, 0.5, 0.5], ["Pd", "2h", 0.5, 0.5, 0.3401], ["Pd", "4i", 0, 0.5, 0.1805], ["Sn", "2g", 0, 0, 0.339]], "relaxed_in": "r²SCAN", "before_relaxation": {"source": "a calculated one from the Alexandria database", "space_group": "P4/mmm", "cell": {"a": 4.126, "c": 12.2}, "sites": [["La", "1a", 0, 0, 0], ["Pd", "1c", 0.5, 0.5, 0], ["Pd", "2e", 0, 0.5, 0.5], ["Pd", "2h", 0.5, 0.5, 0.3397], ["Pd", "4i", 0, 0.5, 0.1792], ["Sn", "2g", 0, 0, 0.3383]]}}, "values": {"formation_energy_eV_per_atom": -0.587, "energy_above_hull_meV_per_atom": 20, "cohesive_energy_eV_per_atom": 4.53, "band_gap_eV": 0.0, "states_at_fermi_level_per_eV_per_atom": 0.19, "unenhanced_sommerfeld_coefficient_mJ_per_K2_per_mol_of_atoms": 0.45, "density_g_per_cm3": 10.94, "volume_Å3_per_atom": 16.88, "magnetic_order": "none", "formation_energy_with_spin_orbit_eV_per_atom": -0.581, "band_gap_with_spin_orbit_eV": 0.0, "states_at_fermi_level_with_spin_orbit_per_eV_per_atom": 0.19, "dimensions_of_bonding": 3, "is_polar": false, "nearest_neighbours_Å": {"Pd–Sn": 2.8, "Pd–Pd": 2.81, "La–Pd": 2.9}, "neighbours": {"La": "12 Pd (4 at 2.90 and 8 at 2.99 Å) [cuboctahedron]", "Pd1": "4 La at 2.90 Å and 8 Pd at 2.99 Å [cuboctahedron]", "Pd2": "8 Pd (4 at 2.81 and 4 at 2.90 Å) and 4 Sn at 2.82 Å [cuboctahedron]", "Pd3": "8 Pd at 2.81 Å and 4 Sn at 2.90 Å [cuboctahedron]", "Pd4": "2 Sn at 2.80 Å, 8 Pd (2 at 2.81, 4 at 2.90 and 2 at 2.99 Å) and 2 La at 2.99 Å", "Sn": "12 Pd (4 at 2.80, 4 at 2.82 and 4 at 2.90 Å) [cuboctahedron]"}, "shortest_distances_of_other_pairs_Å": {"Sn–Sn": 3.88}, "lowest_mixture_of_other_formulas": [{"formula": "Pd3Sn", "space_group": "Pm-3m", "share_of_atoms": 0.667, "formation_energy_eV_per_atom": -0.5, "structure_is_from": "the Materials Project"}, {"formula": "LaPd3", "space_group": "Pm-3m", "share_of_atoms": 0.333, "formation_energy_eV_per_atom": -0.82, "structure_is_from": "the Materials Project"}], "energy_above_that_mixture_meV_per_atom": 20}, "notes_on_the_results": {"notes": ["The relaxed crystal is itself among the listed phases, one from Alexandria.", "No lower state came from starting with parallel spins."]}, "run_times": {"relaxation_and_ground_state": ["The learned potential PET-MAD, first guess at the structure, which DFT may not use (12 atoms): 14 s on 4 vCPUs (AMD EPYC).", "r²SCAN single point, 5 runs (12 atoms): from 10 s (144 k-points, light settings) to 19 s (144 k-points, spin-polarised, light settings) on 4 vCPUs (AMD EPYC), summing to 76 s.", "r²SCAN relaxation (12 atoms, 243 k-points, 4 steps): 10 s on 16 vCPUs (AMD EPYC).", "r²SCAN single point with band energies (12 atoms, 256 k-points, bands at 130 k-points): 17 s on 16 vCPUs (AMD EPYC).", "r²SCAN single point with density of states (12 atoms, 147 k-points, 1,176-point k-mesh for the density of states): 15 s on 16 vCPUs (AMD EPYC).", "r²SCAN+SOC single point with density of states (12 atoms, 147 k-points, 1,176-point k-mesh for the density of states): 37 s on 16 vCPUs (AMD EPYC).", "Together these used 27 vCPU-minutes."]}}